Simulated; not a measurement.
{"fragment": "Al(CH3)Cl", "formula": "AlCH3Cl", "face": "Cu(111)", "about": "Part of a network of reactions for the thermal atomic layer deposition of Cu on itself. The slab was cut from the crystal at rev-vdW-DF2's lattice (a = 3.608 Å), and is 6.2 Å thick, with its lowest 50% of atoms held. In rev-vdW-DF2's tests of this slab with Cl, CO and an adatom, a finer k-mesh than the energies' moved an energy of adsorption by up to 0.02 eV (1.4%), a wider cell (where the site was the same) by 0.03 eV (2.2%), and more held layers by 0.04 eV (3.0%), where the percentages are of those energies' mean size.", "method": "Plane-wave PAW DFT. rev-vdW-DF2 made the structures and vibrations, from starts that learned potentials proposed, and r²SCAN+rVV10, optB88-vdW and RPBE are single points on those structures. optB88-vdW is close kin to rev-vdW-DF2, so their agreement shows little, and RPBE has no dispersion, so it binds large fragments too weakly. A star marks what is adsorbed. Each fragment is alone in its cell on a clean face, where a film that grows is crowded and rough. Energies are electronic, with no zero-point energy unless they say so. The slab is Cu64, with its lowest 32 atoms held, in a cell of 0.90 nm² by 25 Å, with a dipole correction. Its k-mesh is 2×2 shifted for structures and 4×4 shifted for energies, which are extrapolated from a Gaussian smearing of 0.2 eV. Each energy had a search for lower electronic states. rev-vdW-DF2's also tested for a magnet, and the other methods have spin only where it found one. Free molecules and solids were relaxed in rev-vdW-DF2 too, in cells and meshes of their own, and each method has one cutoff for them and the slab. Atoms count as bonded within 1.22 times the sum of their covalent radii plus 0.1 Å, and hollows of different stacking aren't told apart. Wavenumbers are with the slab held still, so by the reduced mass the stretch of a bond to one of its atoms is too low, by up to about half where that atom is much the lighter.", "search": "The learned potential PET-MAD relaxed 112 starts, which were made by docking it at random sites. It then tried 64 changes to the lowest. Another learned potential relaxed 144 more starts. DFT relaxed 4 of the proposed structures.", "known_errors": ["Against 9 binding energies of H, O and small molecules on Ru, Rh and Ir, derived from measurements, the mean absolute error was 0.33 eV (29% of the mean size) in rev-vdW-DF2, 0.49 (43%) in r²SCAN+rVV10, 0.33 (29%) in optB88-vdW and 0.29 (25%) in RPBE. In rev-vdW-DF2, all of them were too strong. RPBE's error is mostly that of NH₃ and two alkanes, which it binds too weakly or not at all. In rev-vdW-DF2, 7 differences between them of over 0.2 eV (0.61 on average) were 25% off, and 100% had the right sign. So rev-vdW-DF2 missed our pass mark (0.2 eV and 25%, with differences under 50% off and 85% right in sign). Trends between faces are barely tested. No measured case had a halogen, a precursor or a large ligand, or was on Mo or a compound.", "In all 26 whole reactions that were checked against tabulated enthalpies (of metal halides, carbonyls and RuO₄), all four methods put the way from the gaseous precursor to the film too far uphill, by a mean 1.6 to 1.9 eV a molecule (47% to 57% of the mean size). Their spread doesn't show this error, and how it's shared among the steps is unknown.", "A random 75 early fragments were searched again, about three times as hard and from another seed. In rev-vdW-DF2 that found a state over 0.1 eV lower (3% of a mean formation energy) in 6 of them, by at most 0.8 eV. The larger ones among them had had about 50 to 65 starts on PET-MAD, where later ones have 112."], "first_starts_that_became_something_else_on_PET-MAD": {"AlCl* + CH3*": 3, "Al(CH3)* + Cl*": 2}, "formation_energy_eV": {"reaction": "Al(solid) + CH4(g) + HCl(g) → Al(CH3)Cl* + H2(g)", "rev-vdW-DF2": -1.42, "r²SCAN+rVV10": -1.6, "optB88-vdW": -1.63, "RPBE": -0.72, "range": "0.91 eV, 68% of their mean size (0.21 eV without RPBE)", "signs": "agree"}, "in_rev-vdW-DF2": {"bonded": "Al to 3 Cu; Cl to 1 Cu", "bonds_to_the_slab_Å": {"Al1–Cu(s)": [2.48, 2.5, 2.69], "Cl6–Cu(s)": [2.52]}, "own_bonds_Å": {"Al1–C2": 1.95, "C2–H3": 1.1, "C2–H4": 1.1, "C2–H5": 1.1, "Al1–Cl6": 2.25}, "bader_charge_e": 0.44, "bader_charges_e": {"Al1": 1.86, "C2": -0.72, "H3": 0.01, "H4": 0.01, "H5": 0.01, "Cl6": -0.74}, "work_function_eV": {"clean": 5.02, "with_it": 4.93}, "d_band_centre_of_the_bonded_atoms_when_clean_eV": -2.44, "largest_move_of_a_slab_atom_Å": 0.12, "wavenumbers_cm-1": "32 37 57 78 81 125 134 220 350 608 632 663 1162 1387 1393 2930 3008 3025", "structure_Å": "Al1 0.00 0.00 2.05; C2 -0.95 -0.54 3.68; H3 -1.20 0.35 4.28; H4 -1.88 -1.07 3.44; H5 -0.31 -1.19 4.29; Cl6 1.90 1.07 2.60; Cu(s) -1.54 -0.91 0.04; Cu(s) 0.97 -0.96 -0.04; Cu(s) -0.33 1.29 -0.04; Cu(s) 2.26 1.28 0.11"}, "run_times": ["a search for a fragment's poses with the learned potential PET-MAD (70 atoms): 389 s on 16 vCPUs (Intel Xeon).", "relaxations with a learned potential, and not DFT (70 atoms): 18 s on one shared H100.", "rev-vdW-DF2 relaxation of a slab, 5 runs (64 to 70 atoms): 33 to 203 s each on 16 vCPUs (AMD EPYC, Intel Xeon).", "rev-vdW-DF2 single point on a slab, with a search for lower electronic states, 3 runs (64 to 70 atoms): 22 to 433 s each on 16 vCPUs (AMD EPYC, Intel Xeon).", "r²SCAN+rVV10 single point on a slab, with a search for lower electronic states, 2 runs (64 to 70 atoms): 210 to 526 s each on 16 vCPUs (AMD EPYC, Intel Xeon).", "optB88-vdW single point on a slab, with a search for lower electronic states, 2 runs (64 to 70 atoms): 60 to 73 s each on 16 vCPUs (AMD EPYC, Intel Xeon).", "RPBE single point on a slab, with a search for lower electronic states, 2 runs (64 to 70 atoms): 50 to 54 s each on 16 vCPUs (AMD EPYC).", "rev-vdW-DF2 force constants of an adsorbate by finite differences in the DFT code (70 atoms): 2,281 s on 16 vCPUs (Intel Xeon)."]}